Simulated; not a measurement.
{"formula": "NiFe3Cr2(PO4)6", "space_group": "P1", "property": "effective masses", "method": {"name": "r²SCAN+U without spin–orbit coupling or phonons, as the bare bands' conductivity masses, averaged over each edge's carriers at 300 K", "program": "The DFT code and BoltzTraP2 26.3.1"}, "notes": ["A carrier's mass is the harmonic mean over directions.", "The distance to the next band is the least at one k-point, among the states within 0.1 eV of the edge.", "The moments are held in their order, which a real crystal may have lost at 300 K. Another order, even of nearly the same energy, can halve or double a heavy mass.", "Values are capped at 50 mₑ. A heavier mass is only rough, and the interpolation's noise can make it far too light.", "These masses can depend strongly on the U, and with the same U two codes differed by a quarter in one of our tests. Real carriers in such a crystal may hop as small polarons, which are left out.", "The remaining notes are on the crystal's structure and ground state.", "In our tests on oxides, the gap in r²SCAN with a U missed measured ones by 0.5 eV on average, and was about as often too wide as too narrow.", "r²SCAN+U can choose the wrong magnetic order, or give one to a crystal that really has none.", "With a U, an order of the d orbitals can distort a crystal far more than it really does."], "caution": "Some of these results are doubtful; see the notes after them.", "values": {"electron_mass_mₑ": "over 50", "electron_masses_by_direction_mₑ": {"at 4° from a": 34, "at 11° from [1−1−1]": "over 50", "at 10° from [01−1]": "over 50"}, "electron_density_of_states_mass_mₑ": 14, "effective_density_of_conduction_states_at_300_K_per_cm3": 1.3e+21, "distance_to_the_next_conduction_band_of_its_spin_eV": 2.41, "hole_mass_mₑ": 32, "hole_masses_by_direction_mₑ": {"at 4° from [01−1]": 18, "at 17° from a": 44, "at 14° from [1−1−1]": "over 50"}, "hole_density_of_states_mass_mₑ": 14, "effective_density_of_valence_states_at_300_K_per_cm3": 1.4e+21, "distance_to_the_next_valence_band_of_its_spin_eV": 0.01}, "structure": {"cell": {"a": 8.266, "b": 8.271, "c": 8.296, "alpha": 62.26, "beta": 61.85, "gamma": 62.2}, "sites": [["Ni", "1a", 0, 0, 0], ["Fe", "1a", 0.2949, 0.2883, 0.2871], ["Fe", "1a", 0.4998, 0.4954, 0.496], ["Fe", "1a", 0.8005, 0.788, 0.7826], ["Cr", "1a", 0.1471, 0.1436, 0.1387], ["Cr", "1a", 0.6493, 0.6413, 0.6407], ["P", "1a", 0.1028, 0.6962, 0.3884], ["P", "1a", 0.1954, 0.5934, 0.892], ["P", "1a", 0.3973, 0.0902, 0.6903], ["P", "1a", 0.6001, 0.8932, 0.1903], ["P", "1a", 0.698, 0.3924, 0.0875], ["P", "1a", 0.8991, 0.1924, 0.5931], ["O", "1a", 0.0446, 0.6255, 0.8164], ["O", "1a", 0.0533, 0.2074, 0.3863], ["O", "1a", 0.0823, 0.9003, 0.2373], ["O", "1a", 0.1438, 0.7488, 0.9689], ["O", "1a", 0.159, 0.5366, 0.3124], ["O", "1a", 0.2145, 0.387, 0.0444], ["O", "1a", 0.2443, 0.0757, 0.895], ["O", "1a", 0.2543, 0.6616, 0.4642], ["O", "1a", 0.3247, 0.1313, 0.5343], ["O", "1a", 0.3952, 0.0419, 0.2044], ["O", "1a", 0.4011, 0.5822, 0.736], ["O", "1a", 0.4705, 0.2487, 0.645], ["O", "1a", 0.5502, 0.3067, 0.1277], ["O", "1a", 0.5542, 0.8877, 0.703], ["O", "1a", 0.5941, 0.7369, 0.3909], ["O", "1a", 0.6398, 0.4723, 0.2444], ["O", "1a", 0.6568, 0.8174, 0.0318], ["O", "1a", 0.7084, 0.5476, 0.8857], ["O", "1a", 0.7425, 0.3971, 0.5751], ["O", "1a", 0.7505, 0.9744, 0.1571], ["O", "1a", 0.825, 0.0366, 0.6325], ["O", "1a", 0.8982, 0.7018, 0.5429], ["O", "1a", 0.9033, 0.2439, 0.0759], ["O", "1a", 0.9681, 0.1543, 0.7486]], "relaxed_in": "r²SCAN+U (U = 2.4 eV on Ni, 2.5 eV on Fe and 1 eV on Cr)", "starting_structure": "a calculated one from the Materials Project"}, "ground_state": {"method": "r²SCAN+U", "program": "dft", "energy_above_hull_meV_per_atom": 75, "magnetic_order": "antiferromagnetic", "kind_of_order_is_decided_in_this_method": false}, "notes_on_the_results": {"notes": ["Electrons: 33.8 mₑ at 4° from a, 390 at 11° from [1−1−1] and 490 at 10° from [01−1], with a harmonic mean of 88. Their density-of-states mass, with all bands and valleys, is 13.9 mₑ. At the edge's own wavevector, the next band of its spin lies 2.45 eV higher. Among the states within 0.1 eV of the edge, that vertical distance falls to about 2.41 eV.", "Holes: 18.3 mₑ at 4° from [01−1], 43.8 at 17° from a and 66 at 14° from [1−1−1], with a harmonic mean of 32.4. Their density-of-states mass, with all bands and valleys, is 14.3 mₑ. At the edge's own wavevector, the next band of its spin lies 0.10 eV lower. Among the states within 0.1 eV of the edge, that vertical distance falls to about 0.01 eV.", "The gap of these bands, 0.32 eV, is well under HSE06's, 1.53, but HSE06 can overstate the gaps of such compounds, so either may be the nearer.", "The real crystal may be a metal, without these band edges.", "The magnetic cell is twice as large as the crystal's primitive cell. That folds the bands, so the next band can be the same one, brought from another wavevector.", "The remaining notes are on the crystal's structure and ground state.", "The crystal's relaxation began in space group R3 with 36 atoms in the primitive cell, and didn't keep that symmetry.", "The magnetic order is undecided, since the lowest states are too close to rank with confidence.", "Against the structure on which the magnetic orders were first compared, the lowest one's relaxation shifts atoms by up to 0.16 Å."], "on_the_method": {"known_error": "We have no test on magnets or on bands as narrow as its electrons' and holes', whose masses depend strongly on the functional and the U, and whose real carriers often hop as small polarons."}}, "run_times": {"this_property": ["r²SCAN+U single point with band energies, 7 runs (72 atoms, 64 k-points, spin-polarised): from 5.2 min (bands at 37 k-points) to 12 min (bands at 160 k-points) on 16 vCPUs (AMD EPYC), summing to 63 min.", "BoltzTraP2, band interpolation and Boltzmann transport (72 atoms, 34 bands, 211 irreducible k-points): 6 s on 4 vCPUs (AMD EPYC).", "Together these used 17 vCPU-hours."]}}